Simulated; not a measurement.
{"formula": "YPd2Ga3", "space_group": "P6/mmm", "property": "plasma frequency and Fermi velocity", "method": {"name": "r²SCAN", "program": "The DFT code and BoltzTraP2 26.3.1", "known_error": "In our tests on 28 metals, its plasma frequencies missed the measured ones by 13% in the median and were mostly too high, most of all in the magnets Fe and FeSn, at 1.7 and 2.6 times the measured."}, "notes": ["BoltzTraP2 interpolated the bands from 396 irreducible k-points. The sums over the Fermi surface are at 300 K, without spin–orbit coupling. The plasma frequency is Drude's, unscreened. All electrons are taken to have one mean free path λ, which isn't calculated. Correlations that make electrons heavier are left out."], "structure": {"cell": {"a": 5.308, "c": 4.245}, "sites": [["Y", "1a", 0, 0, 0], ["Pd", "2c", "1/3", "2/3", 0], ["Ga", "3g", 0.5, 0, 0.5]], "relaxed_in": "r²SCAN", "starting_structure": "a calculated one from the Alexandria database"}, "values": {"plasma_frequency_eV": 5.55, "rms_fermi_velocity_1e5_m_per_s": 7.77, "resistivity_times_mean_free_path_1e-16_ohm_m2": 13.3, "lowest_plasma_frequency_eV": 5.52, "highest_plasma_frequency_eV": 5.61, "resistivity_times_mean_free_path_along_best_axis_1e-16_ohm_m2": 13.2, "resistivity_times_mean_free_path_along_worst_axis_1e-16_ohm_m2": 13.3}, "ground_state": {"method": "r²SCAN", "program": "dft", "energy_above_hull_meV_per_atom": 7, "magnetic_order": "none"}, "notes_on_the_results": {"notes": ["The plasma frequency is 5.52 eV in the ab plane and 5.61 along c, with a root mean square of 5.55. On their own k-mesh, these sums have 0.34 states per eV and atom at the Fermi level.", "The resistivity times λ is 13.2 × 10⁻¹⁶ Ω m² in the ab plane and 13.3 along c, with a harmonic mean of 13.3."]}, "run_times": {"this_property": ["r²SCAN single point with band energies, 4 runs (6 atoms, 576 k-points): from 11 s (bands at 72 k-points) to 26 s (bands at 320 k-points) on 4 vCPUs (AMD EPYC), summing to 74 s.", "r²SCAN single point with band energies (6 atoms, 576 k-points, bands at 396 k-points): 8 s on 16 vCPUs (AMD EPYC).", "BoltzTraP2, band interpolation and Boltzmann transport, 3 runs (6 atoms, 5 bands): from 11 s (180 irreducible k-points) to 16 s (396 irreducible k-points) on 4 vCPUs, summing to 42 s.", "Together these used 9.9 vCPU-minutes."]}}